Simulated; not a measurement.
{"formula": "CdCr2Se4", "space_group": "Fd-3m", "property": "the electronic and static permittivities, Born charges and optical vibrations at Γ", "method": {"name": "the dielectric response, starting from the crystal as relaxed in revPBE", "program": "our DFT code", "run_in": "revPBE", "as_run": ["Our DFT code calculated the response to a field and the vibrations at Γ by perturbation theory in revPBE, for the relaxed crystal, in its magnetic order. The k-mesh may be coarse for the vibrations. It wasn't refined further, since a small error in their forces would change the static permittivity by under 4%."], "by_quantity": ["birefringence: revPBE, of the electrons alone, at long wavelengths; in size", "refractive index: revPBE, of the electrons alone, at long wavelengths"], "in_general": "Perturbation theory gives the electronic permittivity and, except in most magnets, the Born charges. Where it can't take the ground state's functional, another stands in. Harmonic vibrations give the ions' part. Against measurements, r²SCAN's electronic permittivity was typically 5% off (HSE06's 2%), at worst 31% high or 66% low, and the top frequency 3%. Across 120 crystals, r²SCAN's static permittivity was typically 4% off below 20, and 21% above. Our DFT code gives the electrons' response and force constants. A repeat uses VASP. Our own scripts take slopes where runs give only forces or Berry phases, impose symmetry and sum rules, find the modes, and apply Gonze and Lee's formulas.", "caveats": ["In our tests r²SCAN's ε∞ was 7% above measurement in GaAs, but 29% in Cu₂O, whose band edge has d states."]}, "caution": "Some of these results are doubtful; see the notes after them.", "values": {"electronic_permittivity": 12.24, "static_permittivity": 15.2, "refractive_index": 3.499, "birefringence": 0, "lowest_optical_vibration_at_Γ_in_cm⁻¹": 75, "highest_vibration_at_Γ_without_the_longitudinal_shift_in_cm⁻¹": 270, "highest_vibration_at_Γ_with_the_longitudinal_shift_in_cm⁻¹": 270}, "structure": {"origin_choice": 2, "cell": {"a": 10.955}, "sites": [["Cd", "8a", 0.125, 0.125, 0.125], ["Cr", "16d", 0.5, 0.5, 0.5], ["Se", "32e", 0.2657, 0.2657, 0.2657]], "relaxed_in": "revPBE", "starting_structure": "a measured one from the Crystallography Open Database"}, "notes_on_the_results": {"notes": ["Our DFT code calculated the response to a field and the vibrations at Γ by perturbation theory in revPBE, for the relaxed crystal, in its magnetic order. The k-mesh may be coarse for the vibrations. It wasn't refined further, since a small error in their forces would change the static permittivity by under 4%.", "Electronic permittivity ε∞, with the ions held: 12.24. Well below the gap and above the vibrations, the mean gives a refractive index of 3.499. In revPBE, whose gaps are usually too narrow, the least direct gap is only 0.63 eV, so the index and the figures that follow from it may be too large. In our tests r²SCAN's ε∞ was 7% above measurement in GaAs, but 29% in Cu₂O, whose band edge has d states.", "Born charges in e, as means over directions: Cd +2.43, Cr +1.93 (principal values +1.10, +1.10 and +3.60), Se −1.57.", "Static permittivity, with the ions free and the cell held: 15.2. Of the 2.93 that the ions add to the mean, 1.63 comes from the vibration at 238 cm⁻¹ (kinetic energy 76% Cr and 23% Se), 0.86 from that at 75 cm⁻¹ (52% Cd, 36% Se and 12% Cr) and 0.36 from that at 167 cm⁻¹ (59% Se, 27% Cd and 14% Cr). The polar vibrations' mean frequency, weighted by what each adds and taken over inverse squares, is 122 cm⁻¹.", "Optical vibrations at Γ, without the longitudinal shift, in cm⁻¹: 75* (×3), 78 (×3), 85 (×3), 127 (×3), 137 (×2), 138 (×2), 152 (×3), 167* (×3), 193 (×3), 196, 209 (×2), 211, 218 (×3), 238* (×3), 260* (×3), 270. Those marked * are infrared-active. The lowest one's kinetic energy is 52% Cd, 36% Se and 12% Cr, and the highest one's 94% Cr. With the field that a long polar wave brings, the polar vibrations reach 263 cm⁻¹ at most, so the highest frequency is still the 270 of one that isn't polar."], "on_the_method": {"caveats": ["In revPBE, whose gaps are usually too narrow, the least direct gap is only 0.63 eV, so the index and the figures that follow from it may be too large."]}}, "run_times": {"this_calculation": ["Our DFT code, revPBE DFPT Γ-point phonons, permittivity and Born charges with their ground state (14 atoms, 5×5×5 k-mesh, 10×10×10 k-mesh for the field's response in a reduced basis, spin-polarised): 9.4 min on 16 vCPUs (Intel Xeon)."]}}